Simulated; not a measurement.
{"conductor": "RhAl (CsCl type)", "space_group": "Pm-3m (221)", "shape": "a free-standing wire along [110]", "atoms_in_the_bare_cut's_repeat": "Al3Rh3", "nominal_diameter_nm_at_r²SCAN's_lattice": 0.49, "series": ["The wires of RhAl (CsCl type) along [110]"], "about": "The ballistic conductance counts the channels that are open along the current, with the atoms at rest. It's the most that this perfect periodic structure could pass, with ideal contacts, and isn't a resistivity: a real line conducts far less once it's longer than a mean free path, and roughness can scatter its surface's states most.", "method": "Plane-wave PAW DFT in VASP, in r²SCAN, PBEsol, RPBE and PBEsol+SOC, at 450 eV, with the datasets Al and Rh_pv, about 11 Å of vacuum and no dipole correction. The structure is r²SCAN's, and in PBEsol and RPBE it's scaled evenly to that method's own bulk volume, without being relaxed again. PBEsol+SOC adds spin–orbit coupling to PBEsol's converged potential, without further self-consistency. The self-consistent run, which gives the work function, has a Gaussian smearing of 0.06 eV, and k-points that span 60 Å or more. In its fixed potential we took the bands and their slopes at 69 k-points in r²SCAN, on a mesh that is 10 times as fine near the Fermi level. Our own script then continued each level linearly across its cell of that mesh, found the chemical potential at 300 K, and averaged the number of open channels over the electrons' energies. The bulk's values are calculated likewise, along the same direction. The nominal diameter and cross-section are those of a cylinder that holds the conductor's atoms at the bulk's mean volume for an atom. The excess energy is at 0 K, over as much of the bulk crystal as its atoms make. 1 fΩ m² is 10⁻¹⁵ Ω m², and one quantum is 77.5 µS.", "structure_found_by": "Of the round cuts of about this diameter through the crystal, we took the one that breaks the fewest bonds for its girth and keeps near the formula, by a count of bonds and not by DFT. It keeps r²SCAN's bulk lattice along its axis, in the shortest repeat. PBEsol relaxed all its atoms, both as cut and from a shaken start with no symmetry. The shaken one ended no lower, to within 4 meV, so r²SCAN then relaxed the other. Longer repeats and other packings weren't searched, so it needn't be the lowest form, and a real wire might reconstruct or break up. r²SCAN's relaxation has 0.1 eV of smearing, and k-points that span 40 Å or more. With those it also tried a start with parallel moments and one with mixed signs. No moment of 0.1 μB stayed that lowers the cell by 3 meV, so the final runs start with no spin. r²SCAN was also searched again with its final run's settings, from parallel and mixed moments, and the lowest settled state is taken if it's over 3 meV lower, in that method alone and with no further relaxation.", "tests": "Our sums gave free electrons' exact conductance within 1% in one, two and three dimensions, but they can miscount at a node or a small gap, usually upwards, unless the mesh there is very fine. Several metals' bulk conductances are within about 1% of those that a second code, our DFT code, gave by another method, and CoSi's and CuAl2's within 3%. A finer mesh moved most tested bulks' by at most about 1%. In six wires, of Cu, Ru, Mo, NiAl, CoSi and NbAs, a cutoff of 600 eV, 5 Å more vacuum or denser k-points in the self-consistent run moved r²SCAN's conductance by at most 1.3%, its excess energy by 0.2% and its work function by 0.09 eV (2%). Two other settings matter more. ", "lab_check": "The conductance hasn't been checked against measurements. The work functions missed our check, on 24 clean faces of ten elements, in films of 1.5 nm or more, against Derry, Kern and Worth's recommended values (as arXiv:1902.07811 quotes them). On average r²SCAN's were 0.28 eV (5.9%) off, PBEsol's 0.20 eV (4.2%) and RPBE's 0.41 eV (8.7%), mostly too low, where our mark was 5%. Their changes between faces were 38 to 43% off, against a mark of 35%, though about 89% had the right sign.", "doubts": ["Some of these results are doubtful; see the notes after them."], "results": {"r²SCAN": {"ballistic_conductance_along": {"[110]": {"in_quanta_of_2e2_over_h": 0.119, "per_area_of_the_cross_section_per_fOhm_m2": 0.0491, "the_bulk's_per_fOhm_m2": 0.412, "over_the_bulk's": 0.119, "quanta_with_the_chemical_potential_shifted_by_eV": {"-0.2": 2.9, "-0.1": 1.27, "+0.1": 0.802, "+0.2": 1.77}, "conductivity_over_the_bulk's_if_all_states_had_one_lifetime": 0.0532}}, "gap_eV": 0.16, "density_of_states_at_the_chemical_potential_per_eV_and_atom_of_the_conductor": 0.042, "the_bulk's_density_of_states": 0.217, "work_function_eV": 4.42, "excess_energy_eV_per_atom": 1.756, "excess_energy_per_nominal_surface_J_m2": 2.61}, "PBEsol": {"lengths_scaled_by": 0.9982, "ballistic_conductance_along": {"[110]": {"in_quanta_of_2e2_over_h": 0.142, "per_area_of_the_cross_section_per_fOhm_m2": 0.0588, "the_bulk's_per_fOhm_m2": 0.423, "over_the_bulk's": 0.139, "quanta_with_the_chemical_potential_shifted_by_eV": {"-0.2": 2.9, "-0.1": 1.39, "+0.1": 0.946, "+0.2": 2.57}, "conductivity_over_the_bulk's_if_all_states_had_one_lifetime": 0.0628}}, "gap_eV": 0.15, "density_of_states_at_the_chemical_potential_per_eV_and_atom_of_the_conductor": 0.0512, "the_bulk's_density_of_states": 0.233, "work_function_eV": 4.45, "excess_energy_eV_per_atom": 1.824, "excess_energy_per_nominal_surface_J_m2": 2.72}, "RPBE": {"lengths_scaled_by": 1.0138, "ballistic_conductance_along": {"[110]": {"in_quanta_of_2e2_over_h": 0.123, "per_area_of_the_cross_section_per_fOhm_m2": 0.0491, "the_bulk's_per_fOhm_m2": 0.42, "over_the_bulk's": 0.117, "quanta_with_the_chemical_potential_shifted_by_eV": {"-0.2": 2.9, "-0.1": 1.35, "+0.1": 0.915, "+0.2": 2.55}, "conductivity_over_the_bulk's_if_all_states_had_one_lifetime": 0.0525}}, "gap_eV": 0.16, "density_of_states_at_the_chemical_potential_per_eV_and_atom_of_the_conductor": 0.0476, "the_bulk's_density_of_states": 0.254, "work_function_eV": 4.29, "excess_energy_eV_per_atom": 1.469, "excess_energy_per_nominal_surface_J_m2": 2.12}, "PBEsol+SOC": {"lengths_scaled_by": 0.9982, "ballistic_conductance_along": {"[110]": {"in_quanta_of_2e2_over_h": 0.189, "per_area_of_the_cross_section_per_fOhm_m2": 0.0782, "the_bulk's_per_fOhm_m2": 0.422, "over_the_bulk's": 0.185, "quanta_with_the_chemical_potential_shifted_by_eV": {"-0.2": 2.9, "-0.1": 1.58, "+0.1": 1.08, "+0.2": 2.56}, "conductivity_over_the_bulk's_if_all_states_had_one_lifetime": 0.0869}}, "gap_eV": 0.14, "density_of_states_at_the_chemical_potential_per_eV_and_atom_of_the_conductor": 0.0669, "the_bulk's_density_of_states": 0.234}}, "agreement_on_the_conductance_per_area": {"[110]": {"range_across_methods_as_percent_of_their_mean": 49, "it_is": "below the bulk's in every method"}}, "inside_the_wire": {"about": "In r²SCAN.", "a_bond_joins_atoms_of_the_ideal_cut_within_A": 3.09, "percent_of_the_bulk's_bonds_lost": 57, "mean_change_in_a_bond's_length_percent": -4.7, "widest_distance_across_between_nuclei_A": 4.0, "percent_of_atoms_that_lost_a_bond": 100}, "structure_in_r²SCAN": {"repeat_A": [[4.2107, 0.0, 0.0]], "currents'_directions": {"[110]": [1.0, 0.0, 0.0]}, "atoms_A": [["Al", 2.105, 3.256, 7.575], ["Rh", 0.0, 3.189, 6.018], ["Al", 0.0, 5.194, 7.389], ["Rh", 2.105, 5.261, 6.212], ["Rh", 0.0, 3.325, 8.777], ["Al", 2.105, 3.325, 4.819]]}, "notes_on_the_results": {"doubts": ["In r²SCAN, PBEsol, RPBE and PBEsol+SOC it has a gap, so only thermal carriers conduct, and their number is very unsure, as these functionals usually underestimate gaps. The work function is then counted from within that gap."]}, "run_times": ["r²SCAN relaxation of a bulk crystal, in VASP, 2 runs (2 atoms): 19 to 41 s each on 16 vCPUs (AMD EPYC, Intel Xeon).", "r²SCAN bands of a bulk crystal, in VASP (2 atoms): 330 s on 16 vCPUs (AMD EPYC).", "PBEsol relaxation of a bulk crystal, in VASP, 2 runs (2 atoms): 8 to 13 s each on 16 vCPUs (AMD EPYC).", "PBEsol bands of a bulk crystal, in VASP (2 atoms): 99 s on 16 vCPUs (AMD EPYC).", "RPBE relaxation of a bulk crystal, in VASP, 2 runs (2 atoms): 7 to 17 s each on 16 vCPUs (Intel Xeon).", "RPBE bands of a bulk crystal, in VASP (2 atoms): 109 s on 16 vCPUs (AMD EPYC).", "PBEsol bands with spin–orbit coupling of a bulk crystal, in VASP (2 atoms): 433 s on 16 vCPUs (AMD EPYC).", "PBEsol relaxation of a wire, in VASP, 2 runs (6 atoms): 52 to 85 s each on 16 vCPUs (AMD EPYC, Intel Xeon).", "r²SCAN relaxation of a wire, in VASP (6 atoms): 137 s on 16 vCPUs (AMD EPYC).", "r²SCAN single point of a wire, in VASP, 4 runs (6 atoms): 116 to 221 s each on 16 vCPUs (AMD EPYC, Intel Xeon).", "r²SCAN bands of a wire, in VASP (6 atoms): 515 s on 16 vCPUs (AMD EPYC).", "r²SCAN single point of a bulk crystal, in VASP (2 atoms): 164 s on 16 vCPUs (Intel Xeon).", "PBEsol bands of a wire, in VASP (6 atoms): 193 s on 16 vCPUs (AMD EPYC).", "PBEsol single point of a bulk crystal, in VASP (2 atoms): 84 s on 16 vCPUs (Intel Xeon).", "RPBE bands of a wire, in VASP (6 atoms): 206 s on 16 vCPUs (AMD EPYC).", "RPBE single point of a bulk crystal, in VASP (2 atoms): 78 s on 16 vCPUs (AMD EPYC).", "PBEsol bands with spin–orbit coupling of a wire, in VASP (6 atoms): 554 s on 16 vCPUs (Intel Xeon)."]}